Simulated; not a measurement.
{"formula": "WNiIr2", "space_group": "I4/mmm", "property": "orbital make-up of the electronic states", "method": {"name": "r²SCAN, with Löwdin's projections of the states", "program": "our DFT code", "known_error": "In our tests on 61 crystals, our DFT code and VASP agreed within 0.05 eV on a centre and 1 point on a share nine times in ten, but another choice of orbitals often changes a share by 10 to 60% of itself, and typically moves a centre by 0.1 eV, or by 0.3 for an early metal's d and 0.7 for a metal's p."}, "notes": ["Our DFT code projects the states on free atoms' orbitals, made orthogonal by Löwdin's method, and our own script averages over energy, so counts and shares are approximate.", "A shell's centre is the mean energy of the middle 80% of its filled states, over all its element's atoms, and its marks are the means around their 10% and 90% points. Its count includes its share of the bonds, so a formally empty shell has one too.", "Energies are from the Fermi level, and states are counted down to −12 eV, or −17 for W 5d. A shell may have gaps between its marks, so its centre is a mean and needn't be a level. Weight in a distant band can pull a mark far out, and the centre too.", "Densities of states are of both spins, and are converged to about 5%, except beside narrow peaks and in dips. Those at the Fermi level are averaged over about 0.1 eV, so beside a steep edge they take in its tail.", "The rest of the states lies in shells that aren't named, such as most elements' outer s, or in no orbital, as between the atoms. Most metals' empty p shells aren't projected on, so their neighbours' counts and shares take in part of that weight.", "These states are calculated without spin–orbit coupling, which would split Ir 5d and W 5d."], "caution": "The crystal's structure or ground state is in some doubt; see the notes after the results.", "values": {"filled_shells": {"W 5d": {"electrons_per_atom": 4.8, "centre_eV": -3.69, "lower_mark_eV": -6.3, "upper_mark_eV": -1.0}, "Ni 3d": {"electrons_per_atom": 8.8, "centre_eV": -1.92, "lower_mark_eV": -4.2, "upper_mark_eV": -0.5}, "Ir 5d": {"electrons_per_atom": 7.9, "centre_eV": -3.67, "lower_mark_eV": -6.1, "upper_mark_eV": -0.9}}, "states_at_the_fermi_level_per_eV_per_atom": 0.84, "mean_states_per_eV_per_atom_in_ranges_from_the_fermi_level": {"−1.5 to 0 eV": 1.22, "−0.3 to 0 eV": 1.02, "0 to 0.3 eV": 0.63, "0 to 1.5 eV": 0.58}, "shares_at_the_fermi_level_percent": {"Ir 5d": 43, "Ni 3d": 35, "W 5d": 13, "the rest": 9}, "states_at_the_fermi_level_per_eV_per_atom_of_its_element": {"W 5d": 0.43, "Ni 3d": 1.18, "Ir 5d": 0.72}}, "structure": {"cell": {"a": 3.855, "c": 7.38}, "sites": [["W", "2a", 0, 0, 0], ["Ni", "2b", 0, 0, 0.5], ["Ir", "4d", 0, 0.5, 0.25]], "relaxed_in": "r²SCAN", "starting_structure": "a calculated one from the Alexandria database"}, "ground_state": {"method": "r²SCAN", "program": "our DFT code", "energy_above_hull_meV_per_atom": 48, "magnetic_order": "ferromagnetic", "kind_of_order_is_decided_in_this_method": false}, "notes_on_the_results": {"notes": ["Within 1.5 eV of the Fermi level the density of states, per eV and atom and averaged over about 0.1 eV, is highest (1.75) at −1.40 eV. Within 1.5 eV of the Fermi level it is lowest (0.43) at +0.45 eV.", "The remaining notes are on the crystal's structure and ground state.", "The crystal lies 48 meV per atom above another structure of this formula, one from our own calculations in space group Pmmn.", "The magnetic order is undecided, since the lowest states are too close to rank with confidence. DFT often gives a metal weak moments that the real one lacks, so this one's may not be real.", "The moments vanish in a run with spin–orbit coupling, so the magnetic order that is given may exist only without it."]}, "run_times": {"this_property": ["Our DFT code, r²SCAN single point with density of states, 3 runs (4 atoms, 19×19×19 k-mesh for the density of states, spin-polarised): from 18 s (10×10×10 k-mesh) to 43 s (16×16×16 k-mesh) on 16 vCPUs (AMD EPYC), summing to 96 s."]}}